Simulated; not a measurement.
{"formula": "B2AsP", "space_group": "P-4m2", "property": "phonon spectrum", "method": {"name": "harmonic phonons by finite displacements in r²SCAN", "program": "The DFT code for the forces and phonopy 4.13 for the interpolation, with our own scripts for the force constants and sums", "known_error": "In our tests of r²SCAN on insulators without moments, the highest optical frequency at Γ, without any longitudinal shift, was typically 1.3% from the measured one (91 crystals) and the entropy at 298 K 1.2% (62), with nine in ten within about 6 and 4%, but one soft polar mode was 30% too low."}, "notes": ["The force constants are from frozen waves at 10 distinct wavevectors, on a superlattice that is at least 13 Å across.", "The LO–TO splitting is from Born charges and ε∞ found by perturbation theory with r²SCAN.", "The optical frequencies at Γ are without the shift of the longitudinal modes.", "The sums over the modes are given whether or not the crystal survives to each temperature, and leave out anharmonicity and thermal expansion.", "An instability between the calculated wavevectors could be missed, as could a weak one to a uniform strain.", "The Debye temperature is that of a Debye spectrum with the same mean frequency, and can lie far from the usual one, which rests on the sound waves.", "The dispersion's lines are in the reciprocal axes of the conventional cell, and run from Γ up to the wave that doubles the primitive cell. A point with * is interpolated, which is least sure for the lowest branches, and can make a real mode imaginary. At ζ = 0 the longitudinal modes have their shift for that direction.", "The remaining notes are on the crystal's structure and ground state.", "The gap in r²SCAN is typically 20 to 30% too narrow, by our tests."], "structure": {"cell": {"a": 3.293, "c": 4.661}, "sites": [["B", "2g", 0, 0.5, 0.2624], ["As", "1a", 0, 0, 0], ["P", "1c", 0.5, 0.5, 0.5]], "relaxed_in": "r²SCAN", "starting_structure": "a calculated one from the Alexandria database"}, "values": {"has_imaginary_modes": false, "highest_frequency_cm-1": 781, "optical_frequencies_at_gamma_cm-1": [261, 261, 428, 664, 664, 761, 761, 763, 765], "highest_longitudinal_frequency_at_gamma_cm-1": 766, "frequencies_at_zone_boundary_cm-1": {"R": [149, 163, 188, 223, 399, 450, 700, 708, 719, 737, 742, 746], "Z": [162, 162, 234, 234, 242, 356, 684, 684, 720, 720, 750, 781], "X": [174, 233, 260, 269, 353, 407, 672, 683, 685, 711, 737, 756], "M": [202, 234, 234, 324, 456, 456, 665, 669, 669, 669, 757, 777], "A": [237, 274, 274, 371, 426, 426, 638, 654, 667, 667, 738, 747]}, "dispersion_cm-1": {"(ζ, 0, 0)": {"ζ = 0": [0, 0, 0, 261, 261, 428, 664, 664, 761, 763, 764, 765], "ζ = 1/8*": [65, 77, 115, 262, 290, 418, 659, 665, 753, 756, 758, 765], "ζ = 1/4*": [120, 151, 203, 263, 349, 393, 647, 669, 735, 742, 749, 762], "ζ = 3/8*": [159, 210, 254, 262, 366, 393, 649, 676, 713, 723, 739, 758], "ζ = 1/2": [174, 233, 260, 269, 353, 407, 672, 683, 685, 711, 737, 756]}, "(ζ, ζ, 0)": {"ζ = 0": [0, 0, 0, 261, 261, 428, 664, 664, 761, 763, 764, 765], "ζ = 1/8*": [104, 104, 151, 290, 293, 408, 656, 664, 744, 747, 752, 768], "ζ = 1/4": [182, 183, 240, 360, 361, 369, 646, 665, 704, 707, 742, 768], "ζ = 3/8*": [207, 224, 247, 334, 429, 430, 657, 666, 674, 676, 755, 768], "ζ = 1/2": [202, 234, 234, 324, 456, 456, 665, 669, 669, 669, 757, 777]}, "(0, 0, ζ)": {"ζ = 0": [0, 0, 0, 261, 261, 428, 664, 664, 761, 761, 765, 766], "ζ = 1/8*": [50, 50, 77, 260, 260, 421, 665, 665, 757, 757, 760, 771], "ζ = 1/4*": [99, 99, 150, 254, 254, 401, 669, 669, 746, 746, 755, 776], "ζ = 3/8*": [141, 141, 212, 243, 243, 374, 677, 677, 730, 730, 751, 780], "ζ = 1/2": [162, 162, 234, 234, 242, 356, 684, 684, 720, 720, 750, 781]}}, "density_of_states": {"bin_width_cm-1": 40, "percent_of_modes": [0, 0, 1, 3, 7, 10, 7, 2, 5, 8, 5, 1, 0, 0, 0, 0, 14, 12, 20, 3]}, "mean_frequency_cm-1": 493, "mean_frequency_by_element_cm-1": {"B": 661, "As": 248, "P": 404}, "debye_temperature_of_the_mean_frequency_K": 947, "widest_gap_cm-1": 182, "branch_groups": [{"branches": 6, "range_cm-1": [0, 456], "kinetic_energy_percent": {"As": 47, "P": 41, "B": 11}}, {"branches": 6, "range_cm-1": [638, 781], "kinetic_energy_percent": {"B": 89}}], "zero_point_energy_meV_per_atom": 91.8, "vibrational_free_energy_meV_per_atom": {"50 K": 92, "100 K": 91, "200 K": 87, "298 K": 77, "600 K": 15, "1000 K": -118}, "vibrational_entropy_J_per_K_mol_atoms": {"50 K": 0.3, "100 K": 2.0, "200 K": 7.2, "298 K": 12.5, "600 K": 25.9, "1000 K": 37.6}, "isochoric_heat_capacity_J_per_K_mol_atoms": {"50 K": 0.9, "100 K": 4.5, "200 K": 11.0, "298 K": 15.8, "600 K": 21.8, "1000 K": 23.7}, "isochoric_specific_heat_at_298_K_J_per_g_K": 0.494, "mean_on_site_force_constant_N_per_m": {"B": 291, "As": 344, "P": 346}, "rms_displacement_along_one_axis_at_298_K_Å": {"B": 0.063, "As": 0.052, "P": 0.054}, "rms_displacement_along_one_axis_at_0_K_Å": {"B": 0.052, "As": 0.033, "P": 0.04}, "rms_displacement_by_axis_at_298_K_Å": {"B": {"c": 0.062, "perpendicular to c": 0.063}, "As": {"c": 0.052, "perpendicular to c": 0.052}, "P": {"c": 0.054, "perpendicular to c": 0.054}}}, "ground_state": {"method": "r²SCAN", "program": "dft", "energy_above_hull_meV_per_atom": 29, "magnetic_order": "none"}, "notes_on_the_results": {"notes": ["The zone's boundary is listed only where a wave doubles the cell. The softest mode there has 91% of its kinetic energy on As, and moves the atoms mostly perpendicular to c. As moves furthest."]}, "run_times": {"this_property": ["r²SCAN single point, 23 runs: from 7 s (4 atoms, 512 k-points) to 19 s (8 atoms, 256 k-points) on 4 vCPUs (AMD EPYC), summing to 5.4 min.", "r²SCAN single point, 21 runs (16 atoms, 128 k-points): 8 to 12 s each on 16 vCPUs, summing to 3.5 min.", "r²SCAN DFPT permittivity and Born charges with their ground state (4 atoms, 490 k-points, 1,690-point k-mesh for the density and further k-points of its own for the field's response): 29 s on 4 vCPUs (AMD EPYC).", "phonopy, phonon spectrum and thermal properties from given force constants (4 atoms): 2 s on 4 vCPUs (Intel Xeon).", "phonopy, phonon density of states from given force constants (4 atoms): 2 s on 4 vCPUs (Intel Xeon).", "phonopy, phonon dispersion from given force constants (4 atoms): 1 s on 4 vCPUs (Intel Xeon).", "Together these used 80 vCPU-minutes."]}}